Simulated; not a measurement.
{"formula": "La2CoC", "space_group": "Immm", "property": "orbital make-up of the electronic states", "method": {"name": "r²SCAN+rVV10, with Löwdin's projections of the states", "program": "our DFT code", "known_error": "In our tests on 61 crystals, our DFT code and VASP agreed within 0.05 eV on a centre and 1 point on a share nine times in ten, but another choice of orbitals often changes a share by 10 to 60% of itself, and typically moves a centre by 0.1 eV, or by 0.3 for an early metal's d and 0.7 for a metal's p."}, "notes": ["Our DFT code projects the states on free atoms' orbitals, made orthogonal by Löwdin's method, and our own script averages over energy, so counts and shares are approximate.", "A shell's centre is the mean energy of the middle 80% of its filled states, over all its element's atoms, and its marks are the means around their 10% and 90% points. Its count includes its share of the bonds, so a formally empty shell has one too.", "Energies are from the Fermi level, and states are counted down to −12 eV, or −17 for La 5d and C 2p. A shell may have gaps between its marks, so its centre is a mean and needn't be a level. Weight in a distant band can pull a mark far out, and the centre too.", "Densities of states are of both spins, and are converged to about 5%, except beside narrow peaks and in dips. Those at the Fermi level are averaged over about 0.1 eV, so beside a steep edge they take in its tail.", "The rest of the states lies in shells that aren't named, such as most elements' outer s, or in no orbital, as between the atoms. Most metals' empty p shells aren't projected on, so their neighbours' counts and shares take in part of that weight.", "The d shell of La is wide enough to take in part of the neighbours' states, so its weight in the filled states and at the Fermi level can be too high.", "The f shell of La is empty in the free atom, so its count is mixed in from other states, and its weight in the filled states and at the Fermi level depends much on the projection.", "The remaining notes are on the crystal's structure and ground state.", "r²SCAN puts the magnetic metals Cr, Fe and Co too low in energy beside many of their compounds, so one that has been made can seem unstable, most of all where that element is among its competing phases.", "r²SCAN+rVV10 can give a metal moments that are too large, or that the real one lacks, and can choose the wrong order."], "values": {"filled_shells": {"La 5d": {"electrons_per_atom": 2.1, "centre_eV": -1.81, "lower_mark_eV": -6.0, "upper_mark_eV": -0.3}, "La 4f": {"electrons_per_atom": 0.2, "centre_eV": -1.77, "lower_mark_eV": -5.3, "upper_mark_eV": -0.2}, "Co 3d": {"electrons_per_atom": 7.7, "centre_eV": -1.96, "lower_mark_eV": -4.0, "upper_mark_eV": -0.8}, "C 2p": {"electrons_per_atom": 3.2, "centre_eV": -3.33, "lower_mark_eV": -5.2, "upper_mark_eV": -1.4}}, "states_at_the_fermi_level_per_eV_per_atom": 0.77, "mean_states_per_eV_per_atom_in_ranges_from_the_fermi_level": {"−1.5 to 0 eV": 1.03, "−0.3 to 0 eV": 0.7, "0 to 0.3 eV": 0.71, "0 to 1.5 eV": 1.05}, "shares_at_the_fermi_level_percent": {"La 5d": 46, "Co 3d": 30, "C 2p": 7, "La 4f": 5, "the rest": 12}, "states_at_the_fermi_level_per_eV_per_atom_of_its_element": {"La 5d": 0.71, "La 4f": 0.081, "Co 3d": 0.93, "C 2p": 0.2}}, "structure": {"cell": {"a": 3.621, "b": 3.766, "c": 14.248}, "sites": [["La", "4i", 0, 0, 0.3756], ["Co", "2a", 0, 0, 0], ["C", "2b", 0, 0.5, 0.5]], "relaxed_in": "r²SCAN+rVV10", "starting_structure": "a calculated one from the Alexandria database"}, "ground_state": {"method": "r²SCAN+rVV10", "program": "our DFT code", "energy_above_hull_meV_per_atom": 17, "magnetic_order": "antiferromagnetic"}, "notes_on_the_results": {"notes": ["Within 1.5 eV of the Fermi level the density of states, per eV and atom and averaged over about 0.1 eV, is highest (2.04) at −1.45 eV. It stays above half of that from −2.08 to −1.18 eV, which reaches beyond those 1.5 eV. Within 1.5 eV of the Fermi level it is lowest (0.67) at −0.15 eV."]}, "run_times": {"this_property": ["Our DFT code, r²SCAN+rVV10 single point with density of states, 4 runs (8 atoms, 1,530-point k-mesh for the density of states, spin-polarised): from 51 s (300 k-points) to 91 s (840 k-points) on 16 vCPUs (AMD EPYC), summing to 4.5 min."]}}